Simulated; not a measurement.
{"formula": "CuTe2", "space_group": "P-3m1", "property": "Bader charges", "method": {"name": "r²SCAN+rVV10, with Bader's analysis of the density", "program": "our DFT code", "known_error": "In our tests on over 100 crystals, our DFT code's and VASP's mean charges of an element differed by 0.01 e in the median, and by about 0.3 e at most, in perchlorates, where our DFT code's match a calculation with all the electrons."}, "notes": ["A Bader charge is not an oxidation state: in a salt it's usually smaller, and in an alloy it also counts how the atoms share the space.", "Our own script averages the atoms' charges, and gives any maximum of the density on a bond between two like atoms of a non-metal or metalloid to those atoms.", "Electrons between the atoms, as in an electride, count as an atom's unless the density has a maximum there.", "The values leave out spin–orbit coupling."], "caution": "The crystal's structure or ground state is in some doubt; see the notes after the results.", "values": {"mean_charges_e": {"Cu": 0.19, "Te": -0.09}, "mean_basin_volumes_Å3": {"Cu": 13.5, "Te": 28.1}}, "structure": {"cell": {"a": 3.978, "c": 5.09}, "sites": [["Cu", "1a", 0, 0, 0], ["Te", "2d", "1/3", "2/3", 0.2734]], "relaxed_in": "r²SCAN+rVV10", "starting_structure": "a calculated one from the Alexandria database"}, "ground_state": {"method": "r²SCAN+rVV10", "program": "our DFT code", "energy_above_hull_meV_per_atom": 31, "magnetic_order": "none"}, "notes_on_the_results": {"notes": ["The remaining notes are on the crystal's structure and ground state.", "Another structure of this formula, one built by analogy with a form of AuTe₂, in space group P2/c, lies 16 meV per atom below the crystal.", "Another structure of this formula, one from the Materials Project in space group Pa-3, lies 6 meV per atom below the crystal."]}, "run_times": {"this_property": ["Our DFT code, r²SCAN+rVV10 single point with Bader charges (3 atoms, 3,757 k-points): 13 s on 4 vCPUs (AMD EPYC)."]}}